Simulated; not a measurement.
{"formula": "LiEr2(SO4)2F3", "space_group": "Pbcn", "property": "band gap", "method": {"name": "HSE06, without phonons or spin–orbit coupling", "program": "our DFT code"}, "notes": ["HSE06's band edges were sought on its k-mesh, at points where the ground state's bands lie at or near their edges, and where its own levels pointed to a narrower gap. So a place that symmetry doesn't fix is usually taken from those bands, and is only rough.", "Real 4f levels can lie within the gap, and absorb light below it.", "Coordinates of k are in the reciprocal axes of the conventional cell.", "The remaining notes are on the crystal's structure and ground state.", "Er is calculated as trivalent, with its 4f electrons held in the core, so their moment and levels are left out. Its PAW file is pslibrary's, regenerated with an added f projector that was set by agreement with VASP."], "values": {"band_gap_eV": 8.18, "gap_type": "indirect", "valence_top_at": "near k = (0, 0, 0.4)", "conduction_bottom_at": "Γ", "least_direct_gap_eV": 8.22, "least_direct_gap_at": "Γ"}, "structure": {"cell": {"a": 14.578, "b": 6.334, "c": 8.08}, "sites": [["Li", "4c", 0, 0.1278, 0.25], ["Er", "8d", 0.1005, 0.3927, 0.633], ["S", "8d", 0.164, 0.1053, 0.9928], ["O", "8d", 0.1094, 0.2405, 0.1076], ["O", "8d", 0.1129, 0.0952, 0.472], ["O", "8d", 0.1765, 0.2107, 0.8329], ["O", "8d", 0.2456, 0.4394, 0.5642], ["F", "4c", 0, 0.8257, 0.25], ["F", "8d", 0.0508, 0.4663, 0.3746]], "relaxed_in": "r²SCAN", "starting_structure": "a calculated one from the Materials Project"}, "ground_state": {"method": "r²SCAN", "program": "our DFT code", "energy_above_hull_meV_per_atom": 0, "band_gap_eV": 6.92, "magnetic_order_without_4f_moments": "none"}, "notes_on_the_results": {"on_the_method": {"known_error": "In our tests on 19 crystals other than halides to which it gave over 6 eV, HSE06 missed the measured gap, mostly an edge of absorption, by 0.65 eV on average, and was usually too narrow."}}, "run_times": {"this_property": ["Our DFT code, HSE06 single point with band energies (64 atoms, 8 k-points, bands at 6 k-points): 7.1 min on 32 vCPUs (AMD EPYC)."]}}